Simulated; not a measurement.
{"formula": "Tl3PaU3S8", "space_group": "R-3m", "property": "band gap", "method": {"name": "HSE06, without phonons or spin–orbit coupling", "program": "dft", "known_error": "We have no test on such magnets, and in our tests on four magnetic dioxides of actinides HSE06 missed the measured gap by 0.3 eV on average."}, "notes": ["The least direct gap is taken within one spin.", "Spin–orbit coupling, which is left out, may narrow or close this gap.", "In our tests on 202 insulators with thallium, it took 0.15 eV off the gap in the median, and up to 1.0.", "HSE06 with spin–orbit coupling isn't set up here for magnets.", "Coordinates of k are in the reciprocal axes of the conventional cell.", "The remaining notes are on the crystal's structure and ground state.", "Few compounds of Pa have been made, so a missing competing phase is likelier than usual.", "A partly filled 5f shell has several states in r²SCAN, and a calculation can end in one that is up to 0.1 eV per atom above the lowest, with another gap and another ranking of the magnetic orders.", "The ground state's moments on protactinium and uranium are the spins alone, without the orbital moments that spin–orbit coupling brings. The real moments on protactinium and uranium, and their order, may be quite different, or they may vanish.", "r²SCAN puts the filled 5f levels of protactinium and uranium too high and the empty ones too low, so the real gap may be much wider than r²SCAN's.", "r²SCAN+rVV10 can choose the wrong magnetic order, or give one to a crystal that really has none."], "caution": "The crystal's structure or ground state is in some doubt; see the notes after the results.", "structure": {"cell": {"a": 8.154, "c": 22.384}, "sites": [["Tl", "9d", 0.5, 0, 0.5], ["Pa", "3a", 0, 0, 0], ["U", "9e", 0.5, 0, 0], ["S", "6c", 0, 0, 0.2656], ["S", "18h", 0.1634, 0.8366, 0.0665]], "relaxed_in": "r²SCAN+rVV10", "starting_structure": "a calculated one from the Alexandria database"}, "values": {"band_gap_eV": 0.63, "gap_type": "indirect", "valence_top_at": "zone-boundary point k = (0, 0, 1.5)", "conduction_bottom_at": "Γ", "least_direct_gap_eV": 0.69, "least_direct_gap_at": "Γ", "band_gap_with_spin_orbit_eV": null}, "ground_state": {"method": "r²SCAN+rVV10", "program": "dft", "energy_above_hull_meV_per_atom": 66, "band_gap_eV": 0.12, "band_gap_with_spin_orbit_eV": 0.0, "magnetic_order": "ferromagnetic", "kind_of_order_is_decided_in_this_method": false}, "notes_on_the_results": {"notes": ["Both edges belong to the majority spin.", "The remaining notes are on the crystal's structure and ground state.", "The magnetic order is undecided, since an order that lay near or below parallel spins in rougher runs has no final run on this structure."]}, "run_times": {"this_property": ["HSE06 single point with band energies, 5 runs (15 atoms, 16 k-points, spin-polarised): from 3.9 min (bands at 2 k-points) to 11 min (bands at 4 k-points) on 16 vCPUs (Intel Xeon), summing to 38 min.", "PBEsol+U single point, 6 runs (15 atoms, 9 k-points, spin-polarised): 24 s to 6.2 min each on 4 vCPUs (Intel Xeon), summing to 24 min.", "PBEsol+U search for the lowest filling of the orbitals (15 atoms, 9 k-points, spin-polarised, light settings): 1.7 min on 4 vCPUs (Intel Xeon).", "Together these used 12 vCPU-hours."]}}